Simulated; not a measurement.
{"formula": "Fe5Co", "space_group": "P-1", "property": "magnetocrystalline anisotropy and orbital moments", "method": {"name": "r²SCAN with spin–orbit coupling, in the projected form, by second variation, summed by tetrahedra, without the spins' canting", "program": "dft", "known_error": "On 20 ferromagnetic metals in our tests, given their measured structures and orders, it had the measured easy direction for 16 and the anisotropy constant within a factor of two for 10, but another order can reverse its sign. r²SCAN has no unique form for spins that can tilt. On 60 random magnets with small cells, in the DFT code but with smearing, older PAW data and coarser k-meshes, the spin–orbit part in its multicollinear form, which we trust less, differed from the projected form's by a median of 21%, and had the other sign for 6."}, "notes": ["The anisotropy field is 2K/M, the magnetic hardness is √(K/μ₀M²), and the bound on the energy product is for a coercivity as large as that field.", "The anisotropy is for 0 K, and includes the dipolar energy. We haven't tested the orbital moments against measurements.", "An element's sites are numbered as they come in the structure.", "The remaining notes are on the crystal's structure and ground state.", "r²SCAN puts the magnetic metals Cr, Fe and Co too low in energy beside many of their compounds, so one that has been made can seem unstable, most of all where that element is among its competing phases.", "r²SCAN can give a metal moments that are too large, or that the real one lacks, and can choose the wrong order."], "caution": "The crystal's structure or ground state is in some doubt; see the notes after the results.", "structure": {"cell": {"a": 2.48, "b": 4.712, "c": 6.185, "alpha": 78.11, "beta": 82.28, "gamma": 79.74}, "sites": [["Fe", "1a", 0, 0, 0], ["Fe", "2i", 0.1727, 0.1679, 0.3312], ["Fe", "2i", 0.3393, 0.3335, 0.6679], ["Co", "1e", 0.5, 0.5, 0]], "relaxed_in": "r²SCAN", "starting_structure": "a calculated one from the Alexandria database"}, "values": {"anisotropy_constant_MJ_per_m3": 0.087, "anisotropy_energy_meV_per_magnetic_atom": 0.0063, "easy_axis": "[1 0.20 −0.36]", "hard_axis": "[−0.34 1 0.22]", "direction_is_clear_of_the_k_point_error": true, "anisotropy_field_T": 0.087, "magnetic_hardness_parameter": 0.13, "bound_on_the_energy_product_kJ_per_m3": 168, "spin_magnetisation_T": 2.51, "orbital_moments_μB": {"spins along [1 0.20 −0.36]": {"Fe1": 0.05, "Fe2": 0.049, "Fe3": 0.048, "Co": 0.074}, "spins along [1 −0.28 0.44]": {"Fe1": 0.05, "Fe2": 0.049, "Fe3": 0.048, "Co": 0.073}}}, "ground_state": {"method": "r²SCAN", "program": "dft", "energy_above_hull_meV_per_atom": 21, "magnetic_order": "ferromagnetic"}, "notes_on_the_results": {"notes": ["Spin–orbit coupling is added to the collinear state by second variation. In r²SCAN the spin moments within atomic spheres are Fe1 2.78, Fe2 2.77, Fe3 2.76, Co 1.98 μB. The magnetic atoms are taken to be those of Fe1, Fe2, Fe3 and Co.", "The easiest direction is [1 0.20 −0.36]. Spins along [1 −0.28 0.44] cost 0.0063 meV per magnetic atom more, and along [−0.34 1 0.22], the hardest, 0.0177. The barrier between the first two is K = 0.087 MJ/m³, to within about 0.023 from the k-points and how they are summed.", "In meV per magnetic atom, the energy along [1 −0.28 0.44] less that along [1 0.20 −0.36] is made of +0.0059 from spin–orbit coupling in second variation with smearing, +0.0005 from removing the smearing and −0.0001 from the dipolar fields between the atoms (without a sample's shape). Half the change in each element's spin–orbit energy is Fe +0.0048, Co +0.0010. That splits what two elements cause together equally between them, and would add up to the first part if second order were exact.", "Orbital moments are means over a site's atoms, projected on orthogonalised (Löwdin) atomic orbitals, in second variation, and positive where parallel to the atom's spin.", "The dipolar part is summed over the spin density of the run without spin–orbit coupling. It leaves out each atom's field on itself, taking an atom to be all the points that lie nearest to it.", "In its projected form, r²SCAN sees the spin density only along the direction that is being tested, so a tilt of the spins away from that direction has no exchange field. Symmetry lets the spins cant when they lie along some of these directions. The projected form leaves out the energy of that canting, which can exceed the whole anisotropy, and reverse its sign.", "The finest k-mesh has 4,608 points. The directions' energies are summed on it by tetrahedra, which have no smearing but converge more slowly with the k-mesh. The density, the spin and orbital moments and the elements' shares have a Gaussian smearing of 0.1 eV. The PAW data and the cutoff, of 561 eV, are the defaults of the DFT code.", "The remaining notes are on the crystal's structure and ground state.", "Another structure of this formula, one from Alexandria in space group Cmmm, lies 16 meV per atom below the crystal."]}, "run_times": {"this_property": ["r²SCAN single point (6 atoms, 576 k-points, spin-polarised): 22 s on 8 vCPUs (Intel Xeon).", "NumPy and SciPy, dipolar sum over the spin density: 2 s on 8 vCPUs (Intel Xeon).", "r²SCAN single point with force-theorem magnetic anisotropy, continued from the converged state (6 atoms, 576 k-points, 4,608-point k-mesh for the non-self-consistent bands, spin-polarised): 6.4 min on 8 vCPUs (Intel Xeon).", "Together these used 55 vCPU-minutes."]}}